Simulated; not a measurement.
{"formula": "Sb2O3", "space_group": "Pccn", "property": "refractive index and optical absorption", "method": {"name": "r²SCAN by independent particles, moved to HSE06's gap, without excitons, local fields, phonons or spin–orbit coupling", "program": "dft", "known_error": "In our tests on 54 crystals with direct gaps over 1.2 eV, it missed the refractive index measured below the gap by 3% on average, while Abbe numbers were about a quarter too high, and absorption near the edge was often only half the measured."}, "notes": ["If p, d or f levels of Sb form a band edge, spin–orbit coupling mixes them, which can brighten a weak or forbidden transition, though not one that parity forbids, and can shrink the spread between polarisations.", "The onsets share the error of HSE06's gap. In our tests on 31 oxides and halides of Zn, Cd, Ga, In, Ge, Sn or Sb, HSE06's gap was nearly always narrower than the measured one, by 0.55 eV on average.", "The remaining notes are on the crystal's structure and ground state.", "The gap in r²SCAN is typically 20 to 30% too narrow, by our tests."], "structure": {"cell": {"a": 5.029, "b": 12.519, "c": 5.438}, "sites": [["Sb", "8e", 0.0465, 0.1274, 0.1786], ["O", "4c", 0.25, 0.25, 0.0247], ["O", "8e", 0.152, 0.0592, 0.8567]], "relaxed_in": "r²SCAN", "starting_structure": "a measured one from the Crystallography Open Database"}, "values": {"refractive_index_at_long_wavelengths": 2.16, "electronic_permittivity": 4.68, "refractive_index_at_589_nm": 2.25, "refractive_index_at_589_nm_by_polarisation": {"along a": 2.13, "along b": 2.31, "along c": 2.31}, "birefringence_at_long_wavelengths": 0.154, "birefringence_at_589_nm": 0.177, "abbe_number": 17, "onset_of_direct_absorption_at_1_per_μm_eV": 3.42, "onset_above_band_gap_eV": 0.23, "onset_of_direct_absorption_at_10_per_μm_eV": 4.27, "direct_absorption_at_589_nm_per_μm": 0, "efficiency_of_an_ideal_solar_cell_0.5_μm_thick_by_direct_absorption_percent": 1.9}, "measured": ["The measured optical gap is 3.32 eV, taking the transition as direct, at an unstated temperature, by diffuse reflectance, on a powder, taken here to be of the form with space group Pccn (Abdellatif et al., Reaction Kinetics, Mechanisms and Catalysis, 2023).", "The measured refractive index is 2.18, for visible light polarised along a (quoted by the Handbook of Mineralogy). In this crystal's measurements the axes have been renamed where needed, so that they should be the calculated cell's. The papers may name them otherwise.", "The measured refractive index is 2.35, for visible light polarised along b (quoted by the Handbook of Mineralogy). In this crystal's measurements the axes have been renamed where needed, so that they should be the calculated cell's. The papers may name them otherwise.", "A measured optical gap includes the effect of vibrations, which usually narrow it, by as much as 1 eV in the widest gaps. The exciton's binding lowers it too, and only some calculations include that. It can lie above a calculated one where the gap is indirect or forbidden, or where it is read from a Tauc plot, which depends on the kind of transition that is assumed.", "An index that is measured with visible or near-infrared light lies above its long-wavelength limit, and the more so the nearer the light is to the gap.", "Measured: refractive index 2.35 (orthorhombic, at 589 nm).", "Measured: refractive index 2.35 (valentinite, at 589 nm, anisotropic crystal).", "Measured: size of the birefringence 0.17 (valentinite, single crystal)."], "ground_state": {"method": "r²SCAN", "program": "dft", "energy_above_hull_meV_per_atom": 0, "magnetic_order": "none"}, "notes_on_the_results": {"notes": ["Every transition is moved up by 0.53 eV, which makes the least direct gap 3.19 eV, as in HSE06. That is also its band gap.", "The transition across r²SCAN's least direct gap, at Γ, is weak: its Kane energy 2|p|²/m is 0.83 eV, as a mean over polarisations (0.00 along a, 2.5 along b and 0.00 along c). That is summed over the 2 transitions within about 0.03 eV of the lowest. The first transition at that point whose mean Kane energy is 1 eV or more lies 1.08 eV higher.", "Some polarisation reaches 1 per μm at 3.22 eV, and at 3.62 eV all of them do, a spread of 0.40 eV. By axis, it is first reached at 3.47 eV along a, 3.22 eV along b and 3.62 eV along c.", "Up to 10 eV, the mean ε₂, smoothed, has peaks of 5.7 at 4.9 eV, 6.4 at 6.1 eV and 6.3 at 7.2 eV.", "Sunlight (AM1.5G) offers 1.1 mA/cm² above the band gap of 3.19 eV, of which a film 500 nm thick on a mirror, with no reflection at its front, absorbs 0.7. With only the radiative loss of a perfect absorber with that gap, a film's efficiency would be 1.9%."]}, "run_times": {"this_property": ["HSE06 single point (20 atoms, 36 k-points): 24 s on 16 vCPUs (AMD EPYC).", "r²SCAN single point with independent-particle optics, 2 runs (20 atoms, 60 k-points): 19 s (1 k-point for the optics, 35 empty bands) and 7.3 min (69 empty bands) on 4 vCPUs (AMD EPYC).", "Together these used 37 vCPU-minutes."]}}